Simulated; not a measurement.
{"formula": "C20H36Sn2", "space_group": "P-1", "property": "band gap", "method": {"name": "HSE06, without phonons or spin–orbit coupling, but for the values that name the coupling", "program": "dft", "known_error": ""}, "notes": ["The change that spin–orbit coupling makes to the gap is from HSE06 made self-consistent with it.", "Coordinates of k are in the reciprocal axes of the conventional cell."], "structure": {"cell": {"a": 7.002, "b": 8.232, "c": 9.615, "alpha": 78.29, "beta": 77.74, "gamma": 69.81}, "sites": [["Sn", "2i", 0.0302, 0.2458, 0.2989], ["C", "2i", 0.0221, 0.0666, 0.1684], ["C", "2i", 0.034, 0.4651, 0.9359], ["C", "2i", 0.1305, 0.4602, 0.1543], ["C", "2i", 0.176, 0.5704, 0.244], ["C", "2i", 0.2469, 0.1226, 0.449], ["C", "2i", 0.2433, 0.3508, 0.9328], ["C", "2i", 0.2667, 0.6461, 0.5767], ["C", "2i", 0.3053, 0.3517, 0.0595], ["C", "2i", 0.3672, 0.2437, 0.8166], ["C", "2i", 0.4852, 0.736, 0.8995], ["H", "2i", 0.0191, 0.1321, 0.0579], ["H", "2i", 0.0418, 0.6293, 0.3206], ["H", "2i", 0.1138, 0.9756, 0.7951], ["H", "2i", 0.1596, 0.9526, 0.1722], ["H", "2i", 0.1692, 0.0669, 0.5483], ["H", "2i", 0.2247, 0.6764, 0.1746], ["H", "2i", 0.3052, 0.2181, 0.475], ["H", "2i", 0.2822, 0.5197, 0.5493], ["H", "2i", 0.3002, 0.493, 0.3052], ["H", "2i", 0.2695, 0.2001, 0.7675], ["H", "2i", 0.2844, 0.7352, 0.4776], ["H", "2i", 0.3875, 0.6296, 0.6384], ["H", "2i", 0.3773, 0.0185, 0.4053], ["H", "2i", 0.4473, 0.3165, 0.7299], ["H", "2i", 0.3918, 0.8372, 0.9659], ["H", "2i", 0.4004, 0.6423, 0.9121], ["H", "2i", 0.4839, 0.1269, 0.8584], ["H", "2i", 0.5096, 0.2019, 0.2127]], "relaxed_in": "r²SCAN+rVV10", "starting_structure": "a measured one from the Crystallography Open Database"}, "values": {"band_gap_eV": 3.24, "gap_type": "indirect", "valence_top_at": "zone-boundary point k = (0.5, 0.5, 0.5)", "conduction_bottom_at": "Γ", "least_direct_gap_eV": 3.45, "least_direct_gap_at": "Γ", "band_gap_with_spin_orbit_eV": 3.24, "least_direct_gap_with_spin_orbit_eV": 3.45}, "ground_state": {"method": "r²SCAN+rVV10", "program": "dft", "energy_above_hull_meV_per_atom": 126, "band_gap_eV": 2.51, "band_gap_with_spin_orbit_eV": 2.51, "magnetic_order": "none"}, "notes_on_the_results": {"notes": ["The remaining notes are on the crystal's structure and ground state.", "Its volume ends 7% smaller than in the measured structure from which it began. The calculation leaves out thermal and zero-point expansion."]}, "run_times": {"this_property": ["HSE06 single point with band energies (58 atoms, 18 k-points, bands at 6 k-points): 31 s on 32 vCPUs (Intel Xeon).", "HSE06 single point with band energies (58 atoms, 12 k-points, bands at 1 k-point): 11 s on 16 vCPUs (AMD EPYC).", "HSE06+SOC single point with band energies (58 atoms, 12 k-points, bands at 1 k-point): 98 s on 32 vCPUs (Intel Xeon).", "Together these used 72 vCPU-minutes."]}}